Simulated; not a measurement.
{"formula": "Pb0.933Cr0.067Te", "space_group": "Fm-3m", "property": "random alloy", "of": {"alloy": "Pb1-xCrxTe", "x": 0.067}, "method": {"name": "r²SCAN+rVV10 on a special quasirandom cell of 60 atoms, at 0 K and without the entropy of mixing", "program": "The DFT code, and icet 4.0 for the arrangement", "known_error": "We have no test on such alloys, and in our tests on eight alloys of two metals, the mixing energy missed the measured or fitted one by 17 meV per atom on average, and by 48 in Cu–Au."}, "notes": ["In our tests two codes' mixing energies differed by up to 1.3 meV per atom, which here would be 0.04 eV in the interaction parameter.", "The cell's spins were started in the ferromagnetic order that was found for CrTe. No other start was tried, so a lower state may exist, and a real alloy's spins may be disordered. The mixing energy is taken from each end member's own lowest state, which for PbTe has no moments.", "In our tests on metals, r²SCAN made strong magnets' moments 14% too large on average, and gave moments to many that have no magnetic order, which can also shift a mixing energy.", "Without a U, r²SCAN's gap in a compound with moments on an open d shell can be several times too narrow, or missing.", "The cell holds only 2 Cr atoms, so it is a rough stand-in for a random alloy.", "The distances are means over each shared site's 6 nearest atoms.", "The formation energy is relative to fcc Pb, antiferromagnetic bcc Cr and trigonal Te."], "values": {"mixing_energy_meV_per_atom": 23.0, "interaction_parameter_eV_per_shared_site": 0.74, "formation_energy_eV_per_atom": -0.457, "net_spin_moment_μB_per_atom": 0.13, "mean_sizes_of_spin_moments_in_atomic_spheres_μB": {"Cr": 3.8}, "density_g_per_cm3": 8.05, "volume_Å3_per_atom": 33.46, "volume_above_vegards_law_percent": 0.3, "mean_nearest_neighbour_distances_Å": {"Pb–Te": 3.24, "Cr–Te": 2.99}}, "structure": {"cell": {"a": 6.445}, "sites": [[{"Pb": 0.933, "Cr": 0.067}, "4a", 0, 0, 0], ["Te", "4b", 0.5, 0.5, 0.5]], "relaxed_in": "r²SCAN+rVV10", "starting_structure": "one between the relaxed PbTe and CrTe, both begun in the structure of PbTe, which is a measured one from the Crystallography Open Database"}, "ground_state": {"method": "r²SCAN+rVV10", "program": "dft", "energy_above_hull_meV_per_atom": 26}, "notes_on_the_results": {"notes": ["The cell has no gap in r²SCAN+rVV10, so HSE06 wasn't run.", "The mixing energy takes the end members on the cell's own k-points, and would be 22.9 meV per atom with them on their usual meshes. In our tests on small cells of metals, the k-points left errors of up to 4 meV per atom in the mixing energy.", "The structure is the supercell's average, in PbTe's symmetry, and the atoms lie up to 0.36 Å from its sites. A learned potential took the relaxation's first steps, and DFT finished it."]}, "run_times": {"this_property": ["r²SCAN+rVV10 single point, 3 runs (2 atoms): from 5 s (5×5×5 k-mesh, spin-polarised) to 10 s (8×8×8 k-mesh) on 4 vCPUs (Intel Xeon), summing to 20 s.", "r²SCAN+rVV10 single point (2 atoms, 1,800 k-points): 16 s on 16 vCPUs (AMD EPYC).", "r²SCAN+rVV10 relaxation (2 atoms, 5×5×5 k-mesh, 5 steps): 11 s on 4 vCPUs (Intel Xeon).", "r²SCAN+rVV10 single point with band energies, 2 runs (2 atoms, 5×5×5 k-mesh): 6 s (bands at 13 k-points) and 7 s (bands at 47 k-points) on 4 vCPUs (Intel Xeon).", "r²SCAN+rVV10+SOC single point with band energies, 2 runs (2 atoms, 5×5×5 k-mesh): 5 s (with a search for the band edges over many further k-points) and 10 s (bands at 9 k-points) on 4 vCPUs (Intel Xeon).", "The learned potential PET-OMat, first guess at the structure, which DFT may not use (2 atoms): 7 s on 4 vCPUs (AMD EPYC).", "r²SCAN+rVV10 single point, 9 runs (spin-polarised): from 5 s (2 atoms, 6×6×6 k-mesh) to 14 s (4 atoms, 864 k-points, light settings) on 4 vCPUs (Intel Xeon), summing to 84 s.", "r²SCAN+rVV10 single point, 5 runs (spin-polarised): from 6 s (8 atoms, 432 k-points, light settings) to 12 min (60 atoms, 60 k-points) on 16 vCPUs (Intel Xeon), summing to 13 min.", "r²SCAN+rVV10 relaxation, 3 runs (2 atoms, spin-polarised): from 8 s (9×9×9 k-mesh, 2 steps) to 13 s (8×8×8 k-mesh, 5 steps) on 4 vCPUs (Intel Xeon), summing to 33 s.", "r²SCAN+rVV10 relaxation, 5 runs (spin-polarised): from 7 s (2 atoms, 17×17×17 k-mesh, 2 steps) to 19 min (60 atoms, 3×3×3 k-mesh, 6 steps) on 16 vCPUs (Intel Xeon), summing to 19 min.", "r²SCAN+rVV10 single point with band energies, 2 runs (2 atoms, 17×17×17 k-mesh, spin-polarised): 12 s (bands at 5 k-points) and 17 s (bands at 145 k-points) on 4 vCPUs (Intel Xeon).", "r²SCAN+rVV10 single point with band energies, 5 runs (60 atoms, 60 k-points, spin-polarised): from 18 min (bands at 15 k-points) to 30 min (bands at 94 k-points) on 16 vCPUs (Intel Xeon), summing to 2.0 h.", "The learned potential PET-OMat, relaxations of the shaken end members, with the choice of their supercell (60 atoms): 49 s on 4 vCPUs (AMD EPYC).", "icet and the learned potential PET-OMat, search for a special quasirandom structure, and its relaxation to start DFT from (60 atoms): 28 s on 4 vCPUs (AMD EPYC).", "Together these used 42 vCPU-hours.", "Of these, the runs added for a random alloy's supercell (methods run: r²SCAN+rVV10, a learned potential) used 42 vCPU-hours.", "A calculation may also rest on runs that weren't added for it.", "Its runs, timed or not, include those on its pure end members."]}}